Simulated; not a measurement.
{"formula": "Cs3As2Cl9", "space_group": "P-3m1", "property": "effective masses", "method": {"name": "r²SCAN+rVV10 without spin–orbit coupling or phonons, as the bare bands' conductivity masses, averaged over each edge's carriers at 300 K", "program": "The DFT code and BoltzTraP2 26.3.1", "known_error": "In our tests against HSE06 with spin–orbit coupling, r²SCAN's mean masses were 8% off for the electrons of 12 semiconductors and 13% off for the holes of nine, which were mostly too light."}, "notes": ["A carrier's mass is the harmonic mean over directions.", "The distance to the next band is the least at one k-point, among the states within 0.1 eV of the edge.", "The remaining notes are on the crystal's structure and ground state.", "The gap of a halide in r²SCAN+rVV10 is typically 25 to 35% too narrow, by our tests."], "values": {"electron_mass_mₑ": 0.61, "electron_masses_by_direction_mₑ": {"in the ab plane": 0.62, "along c": 0.58}, "electron_density_of_states_mass_mₑ": 1.8, "effective_density_of_conduction_states_at_300_K_per_cm3": 5.9e+19, "conduction_bottom_at": "Γ", "distance_to_the_next_conduction_band_eV": 0.09, "hole_mass_mₑ": 1.1, "hole_masses_by_direction_mₑ": {"in the ab plane": 1.9, "along c": 0.62}, "hole_density_of_states_mass_mₑ": 1.4, "effective_density_of_valence_states_at_300_K_per_cm3": 4.1e+19, "valence_top_at": "Γ", "distance_to_the_next_valence_band_eV": 1.19}, "structure": {"cell": {"a": 7.312, "c": 8.916}, "sites": [["Cs", "1a", 0, 0, 0], ["Cs", "2d", "1/3", "2/3", 0.3238], ["As", "2d", "1/3", "2/3", 0.8123], ["Cl", "3e", 0.5, 0, 0], ["Cl", "6i", 0.1782, 0.8218, 0.6696]], "relaxed_in": "r²SCAN+rVV10", "starting_structure": "a calculated one, made by putting other elements into a structure from the Materials Project or the Crystallography Open Database and relaxing it with the learned potential PET-OMat"}, "ground_state": {"method": "r²SCAN+rVV10", "program": "dft", "energy_above_hull_meV_per_atom": 0, "magnetic_order": "none"}, "run_times": {"this_property": ["r²SCAN+rVV10 single point with band energies, 5 runs (14 atoms, 36 k-points): from 8 s (bands at 24 k-points) to 33 s (bands at 320 k-points) on 16 vCPUs, summing to 1.7 min.", "r²SCAN+rVV10 single point with band energies (14 atoms, 36 k-points, bands at 16 k-points): 23 s on 4 vCPUs (Intel Xeon).", "BoltzTraP2, band interpolation and Boltzmann transport (14 atoms, 4 bands, 398 irreducible k-points): 7 s on 4 vCPUs (AMD EPYC).", "Together these used 29 vCPU-minutes."]}}